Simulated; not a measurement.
{"series": "A free film of monoclinic (P2₁/c) ZrO2 with (001) faces, 8 layers of cations thick, bare", "what_changes": "the strain", "about": "These values are gathered from the members' own records, and the series may have further members that aren't given here. A pair of members is compared in the methods that have both. The methods disagree on it if two put it in opposite orders, each by more than any stated margin, and it's otherwise too close to tell if one is within that margin. Signs are counted likewise. A percentage is null where the mean size is within the margin. Agreement between methods doesn't show that they're right.", "quantities": [{"quantity": "the mean surface energy of its two faces, in J/m²", "methods_and_checks": ["Single points, in VASP unless another code is named, on r²SCAN+rVV10 structures that the learned potential PET-MAD searched, at 0 K with static nuclei. One-shot HSE06 is HSE06's energy and levels on r²SCAN+rVV10's orbitals, without self-consistency. r²SCAN+rVV10's bare surface energies, as means over Wulff shapes, against 17 measured on oxides, nearly all by calorimetry on powders: 28% off on average (our mark is 25%), and 7 are too large in size; the changes between them are 79% off (mark 50%), and 37 of 49 go the right way. This missed our marks. The measurements disagree too: monoclinic ZrO2 has 3.45 J/m² by its heat of solution (Radha et al., 2009), and 1.93 by that of adsorbing water (Drazin and Castro, 2015). r²SCAN+rVV10's shifts of the outer atoms, against 18 from diffraction on TiO2, Al2O3, MgO and ZnO: 64% off on average (our mark is 40%), and 12 are too large in size; 16 of 18 have the right sign. This missed our marks. A search with twice the effort, from another seed, found a lower form, by over 0.02 J/m², in 0 of 40 bare films that keep their phase. The largest gain was 0.00 J/m², or 0% of their mean surface energy. The records give the forms so found, but a film with no such start may have missed as much."], "members": [{"member": "at its crystal's own lattice", "r²SCAN+rVV10": 1.833, "r²SCAN": 1.584, "PBEsol": 1.551, "LDA": 1.846, "one-shot HSE06": 1.479, "HSE06": 1.479}, {"member": "with its lattice free", "r²SCAN+rVV10": 1.675, "r²SCAN": 1.444, "PBEsol": 1.404, "LDA": 1.657, "one-shot HSE06": 1.311, "HSE06": 1.314}], "agreement": {"margin": 0.02, "all methods": {"on_each_member's_sign": {"agree": 2, "disagree": 0}, "on_each_pair's_order": {"agree": 1, "disagree": 0}}, "r²SCAN against r²SCAN+rVV10": {"on_each_member's_sign": {"agree": 2, "disagree": 0}, "on_each_pair's_order": {"agree": 1, "disagree": 0}, "mean_difference": -0.24, "mean_absolute_difference_as_percent_of_the_mean_size": 13.7, "mean_absolute_difference_in_changes_between_members_as_percent_of_their_mean_size": 11.4}, "PBEsol against r²SCAN+rVV10": {"on_each_member's_sign": {"agree": 2, "disagree": 0}, "on_each_pair's_order": {"agree": 1, "disagree": 0}, "mean_difference": -0.277, "mean_absolute_difference_as_percent_of_the_mean_size": 15.8, "mean_absolute_difference_in_changes_between_members_as_percent_of_their_mean_size": 7.0}, "LDA against r²SCAN+rVV10": {"on_each_member's_sign": {"agree": 2, "disagree": 0}, "on_each_pair's_order": {"agree": 1, "disagree": 0}, "mean_difference": -0.0025, "mean_absolute_difference_as_percent_of_the_mean_size": 0.9, "mean_absolute_difference_in_changes_between_members_as_percent_of_their_mean_size": 19.6}, "one-shot HSE06 against r²SCAN+rVV10": {"on_each_member's_sign": {"agree": 2, "disagree": 0}, "on_each_pair's_order": {"agree": 1, "disagree": 0}, "mean_difference": -0.359, "mean_absolute_difference_as_percent_of_the_mean_size": 20.5, "mean_absolute_difference_in_changes_between_members_as_percent_of_their_mean_size": 6.3}, "HSE06 against r²SCAN+rVV10": {"on_each_member's_sign": {"agree": 2, "disagree": 0}, "on_each_pair's_order": {"agree": 1, "disagree": 0}, "mean_difference": -0.357, "mean_absolute_difference_as_percent_of_the_mean_size": 20.4, "mean_absolute_difference_in_changes_between_members_as_percent_of_their_mean_size": 4.4}}}, {"quantity": "the film's energy over the compound's usual crystal, in meV per cation", "methods_and_checks": ["Single points, in VASP unless another code is named, on r²SCAN+rVV10 structures that the learned potential PET-MAD searched, at 0 K with static nuclei. One-shot HSE06 is HSE06's energy and levels on r²SCAN+rVV10's orbitals, without self-consistency. r²SCAN+rVV10's bare surface energies, as means over Wulff shapes, against 17 measured on oxides, nearly all by calorimetry on powders: 28% off on average (our mark is 25%), and 7 are too large in size; the changes between them are 79% off (mark 50%), and 37 of 49 go the right way. This missed our marks. The measurements disagree too: monoclinic ZrO2 has 3.45 J/m² by its heat of solution (Radha et al., 2009), and 1.93 by that of adsorbing water (Drazin and Castro, 2015). r²SCAN+rVV10's shifts of the outer atoms, against 18 from diffraction on TiO2, Al2O3, MgO and ZnO: 64% off on average (our mark is 40%), and 12 are too large in size; 16 of 18 have the right sign. This missed our marks. A search with twice the effort, from another seed, found a lower form, by over 0.02 J/m², in 0 of 40 bare films that keep their phase. The largest gain was 0.00 J/m², or 0% of their mean surface energy. The records give the forms so found, but a film with no such start may have missed as much."], "members": [{"member": "at its crystal's own lattice", "r²SCAN+rVV10": 383.9, "r²SCAN": 331.7, "PBEsol": 324.9, "LDA": 386.7, "one-shot HSE06": 309.9, "HSE06": 309.9}, {"member": "with its lattice free", "r²SCAN+rVV10": 350.9, "r²SCAN": 302.6, "PBEsol": 294.1, "LDA": 347.1, "one-shot HSE06": 274.6, "HSE06": 275.2}], "agreement": {"margin": 3.0, "all methods": {"on_each_member's_sign": {"agree": 2, "disagree": 0}, "on_each_pair's_order": {"agree": 1, "disagree": 0}}, "r²SCAN against r²SCAN+rVV10": {"on_each_member's_sign": {"agree": 2, "disagree": 0}, "on_each_pair's_order": {"agree": 1, "disagree": 0}, "mean_difference": -50.2, "mean_absolute_difference_as_percent_of_the_mean_size": 13.7, "mean_absolute_difference_in_changes_between_members_as_percent_of_their_mean_size": 11.8}, "PBEsol against r²SCAN+rVV10": {"on_each_member's_sign": {"agree": 2, "disagree": 0}, "on_each_pair's_order": {"agree": 1, "disagree": 0}, "mean_difference": -57.9, "mean_absolute_difference_as_percent_of_the_mean_size": 15.8, "mean_absolute_difference_in_changes_between_members_as_percent_of_their_mean_size": 6.7}, "LDA against r²SCAN+rVV10": {"on_each_member's_sign": {"agree": 2, "disagree": 0}, "on_each_pair's_order": {"agree": 1, "disagree": 0}, "mean_difference": -0.5, "mean_absolute_difference_as_percent_of_the_mean_size": 0.9, "mean_absolute_difference_in_changes_between_members_as_percent_of_their_mean_size": 20.0}, "one-shot HSE06 against r²SCAN+rVV10": {"on_each_member's_sign": {"agree": 2, "disagree": 0}, "on_each_pair's_order": {"agree": 1, "disagree": 0}, "mean_difference": -75.1, "mean_absolute_difference_as_percent_of_the_mean_size": 20.5, "mean_absolute_difference_in_changes_between_members_as_percent_of_their_mean_size": 7.0}, "HSE06 against r²SCAN+rVV10": {"on_each_member's_sign": {"agree": 2, "disagree": 0}, "on_each_pair's_order": {"agree": 1, "disagree": 0}, "mean_difference": -74.8, "mean_absolute_difference_as_percent_of_the_mean_size": 20.4, "mean_absolute_difference_in_changes_between_members_as_percent_of_their_mean_size": 5.2}}}, {"quantity": "the film's gap, in eV", "methods_and_checks": ["Single points, in VASP unless another code is named, on r²SCAN+rVV10 structures that the learned potential PET-MAD searched, at 0 K with static nuclei. One-shot HSE06 is HSE06's energy and levels on r²SCAN+rVV10's orbitals, without self-consistency. The crystals' ionisation energies in HSE06, one-shot or self-consistent, against 9 from photoemission on oxides and GaN: 7% off on average (our mark is 10%), and 3 are too large in size; the changes between them are 71% off (mark 50%), and 24 of 27 go the right way. This missed our marks. A search with twice the effort, from another seed, found a lower form, by over 0.02 J/m², in 0 of 40 bare films that keep their phase. The largest gain was 0.00 J/m², or 0% of their mean surface energy. The records give the forms so found, but a film with no such start may have missed as much. One-shot gaps are wider than self-consistent ones by 10% in TiO2, 32% in CeO2, and within 5% of them in our other compounds that had both."], "members": [{"member": "at its crystal's own lattice", "r²SCAN+rVV10": 3.95, "one-shot HSE06": 5.15, "HSE06": 5.03}, {"member": "with its lattice free", "r²SCAN+rVV10": 4.21, "one-shot HSE06": 5.43, "HSE06": 5.31}], "agreement": {"margin": 0.05, "all methods": {"on_each_member's_sign": {"agree": 2, "disagree": 0}, "on_each_pair's_order": {"agree": 1, "disagree": 0}}, "one-shot HSE06 against r²SCAN+rVV10": {"on_each_member's_sign": {"agree": 2, "disagree": 0}, "on_each_pair's_order": {"agree": 1, "disagree": 0}, "mean_difference": 1.21, "mean_absolute_difference_as_percent_of_the_mean_size": 29.7, "mean_absolute_difference_in_changes_between_members_as_percent_of_their_mean_size": 7.7}, "HSE06 against r²SCAN+rVV10": {"on_each_member's_sign": {"agree": 2, "disagree": 0}, "on_each_pair's_order": {"agree": 1, "disagree": 0}, "mean_difference": 1.09, "mean_absolute_difference_as_percent_of_the_mean_size": 26.7, "mean_absolute_difference_in_changes_between_members_as_percent_of_their_mean_size": 7.7}}}, {"quantity": "the crystal's ionisation energy through the film's faces, as their mean, in eV", "methods_and_checks": ["Single points, in VASP unless another code is named, on r²SCAN+rVV10 structures that the learned potential PET-MAD searched, at 0 K with static nuclei. One-shot HSE06 is HSE06's energy and levels on r²SCAN+rVV10's orbitals, without self-consistency. The crystals' ionisation energies in HSE06, one-shot or self-consistent, against 9 from photoemission on oxides and GaN: 7% off on average (our mark is 10%), and 3 are too large in size; the changes between them are 71% off (mark 50%), and 24 of 27 go the right way. This missed our marks. A search with twice the effort, from another seed, found a lower form, by over 0.02 J/m², in 0 of 40 bare films that keep their phase. The largest gain was 0.00 J/m², or 0% of their mean surface energy. The records give the forms so found, but a film with no such start may have missed as much. One-shot gaps are wider than self-consistent ones by 10% in TiO2, 32% in CeO2, and within 5% of them in our other compounds that had both."], "members": [{"member": "at its crystal's own lattice", "r²SCAN+rVV10": 7.6, "one-shot HSE06": 8.33, "HSE06": 8.32}, {"member": "with its lattice free", "r²SCAN+rVV10": 7.82, "one-shot HSE06": 8.55, "HSE06": 8.54}], "agreement": {"margin": 0.05, "all methods": {"on_each_member's_sign": {"agree": 2, "disagree": 0}, "on_each_pair's_order": {"agree": 1, "disagree": 0}}, "one-shot HSE06 against r²SCAN+rVV10": {"on_each_member's_sign": {"agree": 2, "disagree": 0}, "on_each_pair's_order": {"agree": 1, "disagree": 0}, "mean_difference": 0.73, "mean_absolute_difference_as_percent_of_the_mean_size": 9.5, "mean_absolute_difference_in_changes_between_members_as_percent_of_their_mean_size": 0.0}, "HSE06 against r²SCAN+rVV10": {"on_each_member's_sign": {"agree": 2, "disagree": 0}, "on_each_pair's_order": {"agree": 1, "disagree": 0}, "mean_difference": 0.72, "mean_absolute_difference_as_percent_of_the_mean_size": 9.3, "mean_absolute_difference_in_changes_between_members_as_percent_of_their_mean_size": 0.0}}}]}